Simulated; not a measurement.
{"material": "amorphous La₇₅Mg₂₅ oxynitride with 13% N", "nominal_atomic_percent": {"La": 32.74, "Mg": 10.91, "N": 7.33, "O": 49.03}, "how_its_cells_were_made": "The learned potential PET-MAD-S 1.6 cooled 6 melts of about 101 atoms (starting temperature 3400 to 3900 K) at 76 to 87 K/ps, with its pressure corrected to DFT's, to 45% of their starting temperature, and then to 300 K in a few ps. VASP, in r²SCAN+rVV10 without spin, then relaxed each glass's atoms and volume at 0 K. Springs kept the hot anions from pairing. So fast a quench leaves more disorder than a real glass has, and the composition may really crystallise or unmix.", "cell": "Number 5 of 6. One cell's values scatter about the glass's.", "atoms_in_the_cell": {"La": 31, "Mg": 11, "N": 7, "O": 47}, "structure": {"method": "A learned potential's quench, last relaxed in r²SCAN+rVV10 by our DFT code.", "cubic_cell_side_angstrom": 11.543, "positions_angstrom": {"La": [[1.32, 1.99, 3.08], [9.23, 6.64, 8.77], [0.93, 8.02, 11.29], [4.07, 4.5, 4.77], [1.22, 0.44, 10.8], [4.1, 6.47, 10.24], [9.69, 7.39, 2.36], [0.85, 5.08, 8.97], [4.15, 0.25, 5.02], [5.66, 7.83, 5.52], [9.88, 10.37, 9.2], [9.34, 8.73, 5.72], [0.18, 3.83, 5.87], [3.19, 2.18, 8.27], [7.08, 8.66, 11.4], [8.56, 5.28, 5.33], [6.71, 2.49, 2.86], [9.19, 0.25, 0.89], [0.69, 11.11, 6.23], [9.52, 2.85, 8.83], [0.96, 7.4, 5.12], [9.33, 0.79, 4.73], [0.79, 10.32, 2.44], [6.49, 2.68, 6.71], [6.69, 10.13, 2.9], [7.6, 4.54, 11.15], [3.66, 8.13, 2.41], [7.07, 10.88, 7.24], [3.38, 9.94, 8.47], [1.4, 5.42, 2.31], [6.35, 1.2, 10.45]], "Mg": [[0.62, 8.42, 8.28], [2.9, 6.96, 7.4], [6.37, 5.49, 7.92], [10.94, 4.02, 0.14], [6.18, 8.09, 8.56], [4.48, 4.41, 1.4], [4.26, 10.33, 11.41], [2.09, 3.78, 11.32], [6.72, 6.41, 2.45], [9.75, 2.94, 2.64], [3.9, 1.7, 1.41]], "N": [[2.12, 7.34, 9.31], [8.73, 0.77, 10.05], [6.11, 10.93, 0.53], [9.6, 10.88, 6.84], [8.66, 3.08, 4.42], [7.25, 3.66, 8.77], [9.74, 4.67, 10.21]], "O": [[1.64, 5.66, 6.71], [1.95, 11.4, 4.17], [3.38, 6.79, 4.4], [3.02, 4.27, 9.69], [11.27, 3.9, 2.07], [9.99, 4.75, 7.24], [7.96, 0.5, 2.86], [4.77, 6.72, 7.76], [5.62, 0.98, 8.22], [2.21, 0.64, 1.34], [4.17, 2.73, 6.3], [11.52, 1.61, 5.25], [2.67, 9.41, 0.66], [8.7, 9.36, 1.62], [6.14, 4.9, 5.93], [8.47, 2.81, 1.16], [10.66, 6.18, 4.28], [4.41, 1.85, 3.32], [11.27, 10.5, 0.28], [7.56, 7.03, 7.06], [10.73, 1.01, 2.57], [7.85, 9.13, 9.07], [0.83, 7.79, 2.29], [4.63, 9.62, 4.0], [4.92, 8.83, 10.12], [2.79, 3.44, 1.52], [2.84, 0.19, 7.01], [5.31, 9.38, 7.22], [7.87, 7.1, 3.9], [6.61, 0.78, 5.35], [0.98, 2.96, 7.87], [0.57, 2.66, 10.81], [6.68, 6.51, 9.82], [2.03, 8.7, 6.76], [10.72, 8.08, 9.84], [11.22, 9.49, 4.46], [5.69, 4.81, 2.86], [0.81, 10.39, 8.81], [0.88, 5.44, 11.52], [3.49, 0.2, 10.13], [1.83, 4.05, 4.19], [5.42, 2.85, 0.57], [7.27, 9.56, 5.23], [5.84, 8.03, 1.84], [10.82, 7.67, 7.1], [8.1, 6.42, 1.04], [3.59, 6.12, 1.01]]}}, "density": {"method": "The volume that VASP's r²SCAN+rVV10 gave after the learned potential's quench.", "known_error": "It was 4% from the measured density (root mean square) in 45 oxide glasses and dense films.", "g_per_cm3": 5.86}, "thermal_conductivity": {"method": "Calculated by the harmonic theory of Allen and Feldman, in r²SCAN+rVV10 without spin, by our plane-wave PAW DFT code. That relaxed the cell's atoms again at its volume, to 0.003 eV/Å, and found its force constants by perturbation theory, at 500 eV and Γ. They were interpolated to 4×4×4 wavevectors, with the long-ranged forces of the Born charges. A mode's diffusivity sums its couplings to the others by the heat flux, and we gave that sum's delta function a Gaussian's standard deviation of 0.9 meV, which is four spacings of the lower half of the modes. The modes have Bose–Einstein statistics, and the structure is frozen at every temperature. Anharmonicity, the long free paths of sound waves, any electrons' heat and a film's interfaces are left out.", "known_error": "It usually reads low, and it failed its check on films. For about 55 bulk oxide glasses at room temperature, it gave a median 0.8 of the measured value, and 0.65 to 1.1 for eight in ten. About a quarter of those were measured as diffusivities, which we multiplied by our own heat capacities. For 19 oxide and nitride films the median was 0.8 too, but that range was 0.5 to 1.6, and it predicted the changes between one laboratory's films no better than assuming none. In–Zn and In–Ga–Zn oxides read 0.45 to 0.75, and no oxide of Hf or Zr could be checked. Other temperatures are nearly unchecked, and the cold values can be much lower still, as Si₃N₄'s was at 100 K.", "at_300_k_w_per_m_k": 0.766, "along_x_y_and_z_at_300_k_w_per_m_k": [0.779, 0.75, 0.77], "by_temperature_w_per_m_k": {"100 K": 0.424, "150 K": 0.568, "200 K": 0.663, "250 K": 0.725, "300 K": 0.766, "400 K": 0.814, "500 K": 0.839, "600 K": 0.853}}, "dielectric_response": {"method": "Perturbation theory in r²SCAN+rVV10 by our DFT code, on a shifted 2×2×2 mesh, with the ions' part from the harmonic modes at Γ. One soft mode can dominate that part in a cell.", "known_error": "These weren't themselves checked against measurements. In 356 oxide cells both constants were a median 2% above those of a method in VASP, whose static constant erred by about 25% against measured oxides. That one was 1.6 to 1.8 times too high for five of nine films with much La or Zr, and only 0.4 to 0.6 of the four highest measured constants, those of Nb₂O₅, SrTa₂O₆, LaLuO₃ and a bismuth borate.", "electronic_dielectric_constant": 4.66, "static_dielectric_constant": 27.0, "mean_born_charges_e": {"La": 4.0, "Mg": 1.94, "N": -3.17, "O": -2.62}}, "run_times": ["r²SCAN+rVV10 relaxation, perturbation theory with a field and Allen–Feldman sums in our DFT code (96 atoms): 450 s on 16 vCPUs (AMD EPYC)."]}